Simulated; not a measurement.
{"formula": "Ca2CoVO6", "space_group": "P2_1/m", "property": "electric field gradients and quadrupole couplings", "method": {"name": "r²SCAN+U (U = 2.3 eV on Co and 1 eV on V)", "program": "dft", "known_error": "In our tests on 74 crystals, none a known magnet or with a U, 83 quadrupole couplings lay typically 10% from the measured ones, but small ones can be far off, and in four salts with nearly degenerate d orbitals Fe's Mössbauer splittings were mostly 1.6 to 3 times too large."}, "notes": ["The gradients are for atoms at rest. Vzz is the tensor's principal value of largest size. A coupling is the size of eQVzz/h, for the isotope's tabulated quadrupole moment Q (Stone, IAEA, INDC(NDS)-0833, 2021). A site's number counts its element's sites in the structure's order.", "The gradients are those of the magnetic state, whose order, uneven filling of the orbitals or slight distortion can give a site a gradient or an asymmetry that the structure's symmetry forbids. Where it makes a site's atoms differ, the largest is given. An NQR line leaves out the hyperfine field of that order, which would split it.", "The remaining notes are on the crystal's structure and ground state.", "In our tests on oxides, the gap in r²SCAN with a U missed measured ones by 0.5 eV on average, and was about as often too wide as too narrow.", "r²SCAN+U can choose the wrong magnetic order, or give one to a crystal that really has none."], "caution": "Some of these results are doubtful; see the notes after them.", "values": {"sites": {"Ca1": {"Vzz_1e21_V_per_m2": -1.86, "asymmetry": 0.58, "isotope": "43Ca", "quadrupole_coupling_size_MHz": 1.83, "highest_NQR_line_MHz": 0.379}, "Ca2": {"Vzz_1e21_V_per_m2": -1.96, "asymmetry": 0.82, "isotope": "43Ca", "quadrupole_coupling_size_MHz": 1.93, "highest_NQR_line_MHz": 0.384}, "Co": {"Vzz_1e21_V_per_m2": 12.3, "asymmetry": 0.02, "isotope": "59Co", "quadrupole_coupling_size_MHz": 125, "highest_NQR_line_MHz": 26.8}, "V": {"Vzz_1e21_V_per_m2": 3.96, "asymmetry": 0.1, "Vzz_axis": "towards a neighbouring O", "isotope": "51V", "quadrupole_coupling_size_MHz": 4.97, "highest_NQR_line_MHz": 1.06}, "O1": {"Vzz_1e21_V_per_m2": 5.1, "asymmetry": 0.07, "isotope": "17O", "quadrupole_coupling_size_MHz": 3.16, "highest_NQR_line_MHz": 0.946}, "O2": {"Vzz_1e21_V_per_m2": 6.48, "asymmetry": 0.0, "isotope": "17O", "quadrupole_coupling_size_MHz": 4.01, "highest_NQR_line_MHz": 1.2}, "O3": {"Vzz_1e21_V_per_m2": 4.52, "asymmetry": 0.64, "isotope": "17O", "quadrupole_coupling_size_MHz": 2.8, "highest_NQR_line_MHz": 0.786}, "O4": {"Vzz_1e21_V_per_m2": 4.7, "asymmetry": 0.56, "isotope": "17O", "quadrupole_coupling_size_MHz": 2.91, "highest_NQR_line_MHz": 0.828}}}, "structure": {"cell": {"a": 5.341, "b": 7.397, "c": 5.45, "beta": 90.12}, "sites": [["Ca", "2e", 0.0107, 0.25, 0.4508], ["Ca", "2e", 0.4915, 0.25, 0.955], ["Co", "2a", 0, 0, 0], ["V", "2d", 0.5, 0, 0.5], ["O", "2e", 0.5793, 0.25, 0.5199], ["O", "2e", 0.9288, 0.25, 0.0133], ["O", "4f", 0.2223, 0.0391, 0.6972], ["O", "4f", 0.3047, 0.0414, 0.2227]], "relaxed_in": "r²SCAN+U (U = 2.3 eV on Co and 1 eV on V)", "starting_structure": "a calculated one from the Open Quantum Materials Database"}, "ground_state": {"method": "r²SCAN+U", "program": "dft", "energy_above_hull_meV_per_atom": 88, "magnetic_order": "antiferromagnetic", "kind_of_order_is_decided_in_this_method": false}, "notes_on_the_results": {"notes": ["Among the atoms of V, Vzz lies along 2 different directions.", "By Löwdin's projections, V's d orbitals hold 3.14 electrons, and dxy + dx²−y² − (dxz + dyz)/2 − dz² is +0.06, with z along the axis of Vzz. These counts move charge from anions to cations, so they compare only between sites with like neighbours, and to about 0.03 electron. A positive imbalance makes Vzz more positive, but uneven p orbitals, which aren't counted, often outweigh it.", "Where the asymmetry is near 1, Vzz's sign and axis say little.", "The remaining notes are on the crystal's structure and ground state.", "The electrons with a U may settle in several states, and this is the lowest that a search found in this cell."]}, "run_times": {"this_property": ["r²SCAN+U single point with electric field gradients (40 atoms, 105 k-points, spin-polarised): 61 s on 16 vCPUs (AMD EPYC).", "r²SCAN+U single point (40 atoms, 105 k-points, spin-polarised): 63 s on 16 vCPUs (AMD EPYC).", "Together these used 33 vCPU-minutes."]}}